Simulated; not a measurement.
{"material": "amorphous Ge₂₆Sb₂₁Se₃₀Te₂₃", "family": "selector and phase-change alloys", "design": {"base": "Te", "second": "Ge", "second_percent": 26, "third": "Se", "third_percent": 30, "fourth": "Sb", "fourth_percent": 21}, "nominal_atomic_percent": {"Ge": 26.0, "Sb": 21.0, "Se": 30.0, "Te": 23.0}, "method": "One cell of this glass, which learned potentials quenched from the melt and DFT then relaxed. One cell's values scatter about the glass's. The melts were cooled under a load, which was chosen to bring six trial glasses near their measured densities. So fast a quench leaves more disorder than a real glass has, and the composition may really crystallise or unmix. VASP then calculated the cells in r²SCAN+rVV10 at one k-point, without spin. A cell counts as relaxed if no force is over 0.15 eV/Å. A learned potential proposes how the ions follow a strain or a field, and directions in which it slides are pinned. That can leave one cell's modulus a fifth too high. The moduli are Voigt's averages, an upper bound. Neighbours are counted within 0.4 Å of the sum of their covalent radii but not across four-membered rings, and their means are over the atoms. The mean bond length averages each kind of bond's median. The formation energy is from the elements' crystals and molecules, whose runs had their own cutoff and k-meshes, with no correction. The electrons' responses are plain r²SCAN's. The spectrum is of independent electrons on a finer mesh, with the empty bands raised by HSE06's shift. Tauc's line is fitted where α is 100,000 to 400,000 per cm. The index is at 1550 nm, from that spectrum alone. The index leaves out the defects' absorption, below the Tauc gap or under 0.25 eV in r²SCAN. A nearly gapless cell's index can be a fifth from the others'.", "check_against_measurements": {"summary": "Against measurements on chalcogenide films and glasses, this method's mean error, and its root-mean-square error in a change, were: density 3% low and 4% (32 cases, and 1 with no value); Young's modulus 14% low and 20% (32 cases); index 7% high and 11% (18 cases); dielectric constant κ 4% high and 24% (8 cases, and 2 with no value); Tauc gap 22% low and 29% (27 cases). Over amorphous materials of all sorts, they were 1% high and 2% for 50 bond lengths, and 1% high and 13% for 53 coordination numbers. Between like materials the Tauc gap did no better than predicting no change. There were too few cases to judge dielectric constant κ. No formation energy or thermal conductivity was compared.", "properties": {"density": {"bar": "met", "least_change_taken_as_resolved": "10%"}, "Young's modulus": {"bar": "missed, with an error in a change of 20%, against a bar of 13% and 44% for predicting no change", "least_change_taken_as_resolved": "22%"}, "refractive index": {"bar": "missed, with an error in a change of 11%, against a bar of 3.5% and 22% for predicting no change", "least_change_taken_as_resolved": "13%"}, "mean bond length": {"bar": "missed, with an error in a change of 2.7% among films, against a bar of 2% and 22% for predicting no change", "least_change_taken_as_resolved": "4%"}, "mean coordination number": {"bar": "missed, with an error in a change of 13% (15% among films), against a bar of 10% and 69% for predicting no change", "least_change_taken_as_resolved": "17%"}}, "failed": {"Tauc gap, between like materials": "an error in a change of 29%, against a bar of 9% and 24% for predicting no change"}}, "atoms_in_the_cell": {"Ge": 25, "Sb": 20, "Se": 29, "Te": 22}, "density_g_per_cm3": 5.396, "youngs_modulus_gpa": 25.821, "mean_coordination": 2.771, "mean_bond_length_angstrom": 2.669, "formation_energy_ev_per_atom": -0.066, "bulk_modulus_gpa": 19.126, "shear_modulus_gpa": 10.126, "failures": [], "structure_from_the_learned_potential": {"cubic_cell_side_angstrom": 14.215, "positions_angstrom": {"Ge": [[8.626, 7.63, 1.99], [2.154, 12.784, 10.66], [7.968, 10.305, 10.774], [4.006, 0.049, 3.972], [11.102, 11.646, 12.097], [5.548, 12.638, 9.004], [6.277, 0.796, 7.568], [13.526, 3.292, 6.297], [8.898, 11.174, 5.372], [6.757, 9.952, 14.042], [4.067, 13.298, 13.894], [3.497, 2.621, 1.372], [3.156, 8.769, 6.331], [2.27, 5.917, 14.012], [2.984, 2.774, 11.783], [5.457, 9.36, 3.526], [13.186, 0.022, 11.743], [8.657, 4.338, 1.07], [4.449, 10.917, 13.277], [6.551, 4.016, 2.471], [14.044, 8.281, 7.546], [13.217, 6.613, 5.832], [6.126, 0.555, 13.432], [8.776, 11.383, 2.87], [11.67, 10.229, 5.09]], "Sb": [[3.451, 3.894, 5.291], [2.34, 10.817, 3.152], [8.503, 6.602, 7.788], [8.802, 2.442, 10.717], [8.546, 6.737, 10.703], [11.669, 10.894, 8.455], [9.516, 6.387, 4.277], [12.32, 1.826, 8.652], [0.245, 11.652, 0.002], [4.514, 1.828, 9.57], [13.096, 3.648, 1.223], [0.384, 8.802, 11.496], [6.484, 8.644, 7.481], [2.441, 12.504, 5.508], [11.811, 2.621, 12.991], [13.288, 14.041, 6.741], [1.146, 4.835, 8.914], [12.881, 6.443, 0.666], [8.561, 0.757, 3.952], [6.551, 4.479, 7.869]], "Se": [[2.041, 8.256, 8.384], [14.131, 11.992, 10.586], [13.76, 10.538, 6.723], [1.663, 8.573, 4.574], [7.518, 9.114, 5.019], [9.813, 13.448, 2.249], [4.365, 4.86, 2.085], [2.754, 13.413, 1.665], [2.231, 14.199, 12.569], [6.151, 0.133, 10.83], [4.801, 7.083, 6.149], [0.957, 6.849, 1.732], [0.476, 4.979, 4.859], [6.248, 7.756, 1.798], [4.261, 10.915, 6.53], [7.227, 4.804, 4.593], [4.996, 2.775, 13.298], [7.782, 11.456, 8.725], [9.12, 6.383, 14.169], [9.97, 9.066, 10.734], [10.949, 12.901, 6.867], [2.514, 3.066, 7.576], [11.154, 0.09, 10.338], [9.83, 9.666, 1.499], [12.832, 8.043, 9.564], [12.031, 13.27, 13.762], [10.606, 9.013, 7.012], [1.51, 3.462, 14.206], [5.267, 1.87, 5.593]], "Te": [[10.903, 4.394, 10.899], [12.231, 7.857, 3.779], [10.487, 4.024, 2.918], [12.319, 1.482, 4.713], [2.438, 9.479, 14.134], [8.248, 12.027, 12.702], [3.208, 5.402, 10.743], [6.934, 13.093, 5.326], [0.199, 2.586, 10.428], [11.529, 5.024, 6.93], [6.274, 11.587, 1.997], [13.857, 11.558, 2.754], [2.016, 1.93, 3.836], [9.126, 2.161, 13.918], [6.565, 4.275, 10.751], [6.182, 8.388, 11.023], [8.518, 2.415, 7.689], [12.623, 9.586, 13.424], [2.611, 14.141, 8.532], [3.942, 10.845, 10.655], [6.282, 1.392, 2.223], [0.018, 6.068, 12.367]]}}, "structure_relaxed_by_dft": {"cubic_cell_side_angstrom": 14.222, "positions_angstrom": {"Ge": [[8.567, 7.654, 2.024], [2.209, 12.698, 10.618], [8.019, 10.274, 10.953], [4.217, 0.102, 4.042], [11.098, 11.748, 12.151], [5.587, 12.589, 9.019], [6.374, 0.686, 7.407], [13.548, 3.276, 6.151], [8.753, 10.999, 5.737], [6.753, 9.92, 14.193], [4.01, 13.292, 13.918], [3.316, 2.45, 1.395], [3.208, 8.821, 6.541], [2.184, 5.809, 13.91], [3.035, 2.658, 11.64], [5.373, 9.31, 3.556], [13.231, 14.209, 11.595], [8.609, 4.45, 0.993], [4.423, 10.895, 13.356], [6.467, 4.156, 2.363], [14.064, 8.33, 7.502], [13.309, 6.645, 5.769], [6.052, 0.543, 13.458], [8.794, 11.38, 3.133], [11.753, 10.322, 4.79]], "Sb": [[3.327, 3.959, 5.223], [2.404, 10.784, 3.298], [8.661, 6.588, 7.865], [8.911, 2.386, 10.655], [8.691, 6.659, 10.824], [11.615, 10.889, 8.316], [9.277, 6.365, 4.363], [12.426, 1.754, 8.446], [0.427, 11.787, 0.143], [4.586, 1.786, 9.545], [13.113, 3.568, 1.139], [0.208, 8.919, 11.542], [6.512, 8.542, 7.729], [2.617, 12.522, 5.596], [11.824, 2.637, 12.894], [13.275, 14.004, 6.449], [1.173, 4.851, 8.93], [12.914, 6.44, 0.705], [8.726, 0.854, 4.017], [6.736, 4.439, 7.843]], "Se": [[1.928, 8.708, 8.555], [14.15, 11.98, 10.56], [13.676, 10.541, 6.547], [1.817, 8.48, 4.704], [7.397, 8.955, 5.085], [9.938, 13.403, 2.436], [4.155, 4.742, 2.132], [2.53, 13.304, 1.589], [2.232, 14.165, 12.49], [6.125, 0.064, 10.868], [4.678, 6.954, 6.787], [1.01, 6.748, 1.707], [0.507, 4.975, 4.733], [6.176, 7.754, 1.719], [4.491, 10.878, 6.501], [6.947, 5.03, 4.535], [4.88, 2.737, 13.29], [7.835, 11.442, 8.883], [9.17, 6.523, 14.155], [10.033, 9.06, 10.861], [10.91, 12.911, 6.633], [2.536, 3.126, 7.576], [11.275, 0.003, 10.087], [9.772, 9.712, 1.626], [12.708, 8.204, 9.453], [12.034, 13.487, 13.675], [10.446, 9.127, 6.8], [1.351, 3.363, 14.157], [5.244, 1.971, 5.564]], "Te": [[10.973, 4.412, 10.737], [12.245, 7.852, 3.737], [10.325, 4.052, 2.939], [12.291, 1.521, 4.487], [2.315, 9.527, 14.146], [8.351, 12.04, 12.887], [3.206, 5.323, 10.781], [6.914, 13.209, 5.317], [0.189, 2.556, 10.42], [11.588, 5.031, 6.831], [6.253, 11.585, 2.131], [13.936, 11.594, 2.922], [1.966, 1.846, 3.917], [9.135, 2.256, 13.834], [6.67, 4.219, 10.715], [6.224, 8.323, 11.069], [8.653, 2.337, 7.564], [12.581, 9.72, 13.567], [2.564, 0.0, 8.571], [4.022, 10.758, 10.679], [6.608, 1.514, 2.136], [14.136, 6.132, 12.302]]}}, "run_times": ["melt and quench on a learned NEP in LAMMPS, and an anneal on PET-MAD-S 1.6, 6 runs (96 to 104 atoms): 726 to 1,140 s each on 4 vCPUs (AMD EPYC, Intel Xeon).", "r²SCAN+rVV10 relaxation in VASP, 6 runs (96 to 104 atoms): 702 to 1,949 s each on 16 vCPUs (AMD EPYC).", "r²SCAN response to a field in VASP, 4 runs (96 to 104 atoms): 3,192 to 9,360 s each on 16 vCPUs (AMD EPYC).", "r²SCAN+rVV10 force constants in VASP, 4 runs (96 to 104 atoms): 483 to 984 s each on 16 vCPUs (AMD EPYC, Intel Xeon).", "r²SCAN+rVV10 elastic constants in VASP, 6 runs (96 to 104 atoms): 735 to 1,640 s each on 16 vCPUs (AMD EPYC).", "HSE06 levels in VASP, 4 runs (96 to 104 atoms): 173 to 304 s each on 16 vCPUs (AMD EPYC).", "r²SCAN optical spectrum in VASP, 4 runs (96 to 104 atoms): 511 to 1,093 s each on 16 vCPUs (AMD EPYC)."]}